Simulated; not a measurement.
{"formula": "MgCd2PuO6", "space_group": "R3", "property": "electric field gradients and quadrupole couplings", "method": {"name": "r²SCAN+U (U = 1 eV on Pu)", "program": "dft", "known_error": "In our tests on 74 crystals, none a known magnet or with a U, 83 quadrupole couplings lay typically 10% from the measured ones, but small ones can be far off, and in four salts with nearly degenerate d orbitals Fe's Mössbauer splittings were mostly 1.6 to 3 times too large."}, "notes": ["The gradients are for atoms at rest. Vzz is the tensor's principal value of largest size. A coupling is the size of eQVzz/h, for the isotope's tabulated quadrupole moment Q (Stone, IAEA, INDC(NDS)-0833, 2021). A site's number counts its element's sites in the structure's order.", "Spin–orbit coupling is left out, which can move the gradients at and beside Pu. In our tests it moved some heavy elements' by next to nothing, and Bi's in Bi₂Se₃ by over half.", "The gradients are those of the magnetic state, whose order, uneven filling of the orbitals or slight distortion can give a site a gradient or an asymmetry that the structure's symmetry forbids. Where it makes a site's atoms differ, the largest is given. An NQR line leaves out the hyperfine field of that order, which would split it.", "The remaining notes are on the crystal's structure and ground state.", "With spin–orbit coupling a gap in r²SCAN+U is usually too narrow, so it needn't be nearer the real one than the gap without.", "r²SCAN+U can choose the wrong magnetic order, or give one to a crystal that really has none."], "caution": "Some of these results are doubtful; see the notes after them.", "structure": {"cell": {"a": 5.531, "c": 14.344}, "sites": [["Mg", "3a", 0, 0, 0], ["Cd", "3a", 0, 0, 0.2237], ["Cd", "3a", 0, 0, 0.7256], ["Pu", "3a", 0, 0, 0.5029], ["O", "9b", 0.0073, 0.6135, 0.7579], ["O", "9b", 0.0146, 0.3974, 0.2582]], "relaxed_in": "r²SCAN+U (U = 1 eV on Pu)", "starting_structure": "a calculated one from the Alexandria database"}, "values": {"sites": {"Mg": {"Vzz_1e21_V_per_m2": 0.131, "asymmetry": 0.0, "Vzz_axis": "along c", "isotope": "25Mg", "quadrupole_coupling_size_MHz": 0.631, "highest_NQR_line_MHz": 0.189}, "Cd1": {"Vzz_1e21_V_per_m2": 11.0, "asymmetry": 0.0}, "Cd2": {"Vzz_1e21_V_per_m2": 11.3, "asymmetry": 0.0}, "Pu": {"Vzz_1e21_V_per_m2": null}, "O1": {"Vzz_1e21_V_per_m2": 2.94, "asymmetry": 0.53, "isotope": "17O", "quadrupole_coupling_size_MHz": 1.82, "highest_NQR_line_MHz": 0.519}, "O2": {"Vzz_1e21_V_per_m2": -2.62, "asymmetry": 0.94, "isotope": "17O", "quadrupole_coupling_size_MHz": 1.62, "highest_NQR_line_MHz": 0.433}}}, "ground_state": {"method": "r²SCAN+U", "program": "dft", "energy_above_hull_meV_per_atom": 67, "magnetic_order": "ferromagnetic", "kind_of_order_is_decided_in_this_method": false}, "notes_on_the_results": {"notes": ["In 10²¹ V/m², Vzz comes out as +5.52 (asymmetry 0.00) at Pu. That isn't given as a value, since the f shell may be partly filled, and this calculation can't be relied on for which of its orbitals are filled.", "Where the asymmetry is near 1, Vzz's sign and axis say little.", "The remaining notes are on the crystal's structure and ground state.", "The ground state's moments on plutonium are the spins alone, without the orbital moments that spin–orbit coupling brings. The real moments on plutonium, and their order, may be quite different, or they may vanish.", "The magnetic order is undecided, since the lowest states are too close to rank with confidence.", "The electrons with a U may settle in several states, and this is the lowest that a search found in this cell."]}, "run_times": {"this_property": ["r²SCAN+U single point with electric field gradients (10 atoms, 392 k-points, spin-polarised): 18 s on 16 vCPUs (Intel Xeon)."]}}